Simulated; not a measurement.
{"material": "amorphous SiO₂/largely crystalline HfO₂ with an oxide layer of 75% Gd and 25% Ca", "family": "dipole layers between amorphous silica and largely crystalline hafnia", "design": {"dopant": "Gd", "codopant": "Ca", "share": 25}, "added_cations_1e14_per_cm2": {"Ca": 1.81, "Gd": 5.44}, "method": "Learned potentials made this structure. NEP89 quenched the two films, and PET-MAD relaxed them, and then, with every mass set to 25 u, melted the middle of the stack at 5000 K, held it at 3200 K for 4.5 ps, cooled it to 1400 K in 9 ps and then to 100 K, and relaxed it. r²SCAN in VASP at 420 eV (PAW, Γ point, dipole correction) then relaxed it for up to 12 steps, towards 0.12 eV/Å. Atoms tagged 0 stayed where the potentials put them, and those tagged 2 moved as one body. A threshold shift is the vacuum step of a blank, which is the same stack with a layer of HfO₂, less this stack's. The learned potential is poor for open 4f shells, so it melted Y in place of Gd, and only the DFT relaxation tells the two apart. There Gd is trivalent, with its 4f electrons held in the core, so their levels are left out of the gap. Our DFT code has no PAW file of Eu, Gd or Yb with 4f in the core, so VASP calculated these cells. The undoped ones are our DFT code's.", "check_against_measurements": "This method missed its check: for six elements, differences between mean shifts were 0.32 V off, where 0.25 was allowed and predicting no change gives 0.44. That supports a large change's direction, and not its size. The other quantities are unchecked. No measured shift was compared for Ca. Measured with Gd alone, in other stacks: about −0.35 V from a cap of unknown dose, though +0.11 V without the gate's silicon overlayer (Caraveo-Frescas et al., Applied Physics Letters, 2012).", "limits": "There is no silicon channel, gate metal or fixed charge, and the layer was put at the interface by hand. The potentials have no explicit long-range electrostatics. PET-MAD's energies favour large dipoles more than r²SCAN's do, so it probably exaggerates differences between layers. The slab's free faces can set its gap. The melt's height is fixed by an assumed volume for each oxide, which the added thickness mostly repeats.", "note": "This is one small glass. Its step scatters from glass to glass by 0.6 to 1.2 V, depending on the layer, so only the mean of many is a prediction. A state's shares are of its weight inside VASP's PAW spheres, and another division would give other shares.", "zero_of_the_shifts": "The blank only adds HfO₂ to HfO₂, which should shift nothing, yet its vacuum step lies 0.26 ± 0.05 V from that of the stack with no layer, for an unknown cause. So the zero of these shifts is unsure by about that much, and those from the blank were mostly more negative than the measured ones.", "threshold_shift_of_all_cells_V": {"mean": -0.67, "standard_error": 0.079, "cells": 127, "mean_from_the_stack_with_no_layer": -0.409}, "r2SCAN": {"vacuum_step_hafnia_less_silica_eV": -0.869, "slab_gap_eV": 4.038, "highest_filled_state_shares": {"O": 0.9, "Si": 0.0, "Hf": 0.06, "Ca": 0.01, "Gd": 0.03}, "lowest_empty_state_shares": {"O": 0.14, "Si": 0.0, "Hf": 0.86, "Ca": 0.0, "Gd": 0.0}, "threshold_shift_V": -0.827, "largest_force_left_eV_per_angstrom": 0.339, "dopants": {"Ca": {"effective_coordination_number": 4.82, "oxygen_bond_angstrom": 2.345, "share_of_its_oxygens_on_Si": 0.7, "share_of_its_oxygens_on_Hf": 0.2}, "Gd": {"effective_coordination_number": 4.72, "oxygen_bond_angstrom": 2.273, "share_of_its_oxygens_on_Si": 0.45, "share_of_its_oxygens_on_Hf": 0.45}}, "Si_O_Si_bridges": 43, "oxygens_on_one_Si": 10, "O_O_bonds": 0}, "structure_from_the_learned_potentials": {"cell_angstrom": [10.5, 10.5, 29.0], "elements": "O O O O O Si Si O O O O O O O Si O O Si O O O Si Si Si Si O O Si O O O Si O Si O O O O O O O Si O O O Si O Si O O Si Si O O Si O Si O O Si Si O O O Si O Si O O Si O Si O O O O Hf Hf O Hf Hf O O O O O O O O Hf O O Hf Hf O Hf O Hf Hf O O O Hf O Hf Hf O Hf O Hf O O O O Hf O Hf Hf O Hf O Hf O Hf O O O O O O O O O O O O O O O Hf Hf Hf O O O Ca O O O O Ca Gd O O Gd O Gd Gd Gd O O O Gd", "tags": "0001000011000001111000010111010011111001001001101011111011010011100111102112122122111112222121222111112112221121221212221112111222121122212121121111111111111111111", "positions_angstrom": [[8.595, 2.858, 5.122], [7.49, 2.323, 7.433], [4.572, 2.184, 7.717], [7.866, 5.889, 10.596], [8.938, 7.068, 8.374], [7.246, 3.088, 6.024], [4.482, 1.883, 6.128], [7.182, 4.684, 6.306], [1.794, 5.128, 12.016], [3.485, 0.62, 9.728], [0.291, 10.341, 7.787], [3.583, 8.041, 5.67], [9.866, 8.601, 6.081], [5.073, 6.066, 6.235], [10.054, 2.414, 5.725], [9.96, 4.77, 11.464], [3.936, 6.512, 12.059], [4.863, 1.472, 9.212], [5.647, 7.53, 13.506], [5.875, 2.416, 5.444], [7.478, 7.368, 6.272], [3.532, 6.531, 6.275], [8.811, 2.454, 8.355], [6.283, 9.018, 13.488], [6.568, 6.095, 6.809], [8.688, 3.694, 9.378], [1.892, 8.843, 9.998], [4.647, 3.197, 13.412], [2.935, 6.519, 7.795], [3.413, 4.997, 9.872], [10.207, 0.818, 5.387], [3.209, 9.513, 6.258], [4.002, 3.844, 12.102], [4.04, 7.207, 13.553], [5.198, 9.941, 14.263], [5.458, 2.51, 10.207], [8.973, 1.148, 9.295], [2.65, 5.409, 5.461], [6.499, 6.269, 8.43], [5.989, 0.16, 9.409], [4.184, 0.282, 5.883], [2.167, 3.931, 6.002], [0.986, 5.7, 9.516], [8.343, 9.506, 7.9], [10.048, 2.59, 7.335], [7.641, 6.882, 9.372], [3.701, 3.537, 14.679], [9.527, 10.202, 8.797], [6.089, 3.998, 13.8], [0.786, 3.398, 5.298], [3.36, 5.15, 11.478], [0.664, 8.924, 11.068], [9.882, 9.411, 10.148], [4.443, 8.685, 10.095], [0.618, 5.826, 11.099], [2.064, 4.099, 7.636], [3.206, 9.519, 9.426], [4.943, 1.663, 13.142], [1.741, 9.798, 5.663], [7.659, 3.429, 13.53], [8.673, 8.107, 7.105], [3.147, 9.31, 7.86], [3.006, 8.436, 13.701], [6.157, 9.669, 11.88], [5.924, 9.282, 10.3], [3.262, 2.797, 5.597], [2.335, 5.307, 8.707], [7.102, 8.267, 9.959], [7.76, 3.531, 11.865], [8.541, 4.448, 10.792], [0.326, 7.355, 11.483], [0.245, 10.005, 6.197], [3.974, 2.785, 23.811], [4.773, 2.794, 19.985], [5.051, 4.813, 18.08], [1.533, 2.784, 23.871], [8.886, 1.128, 19.768], [2.682, 4.534, 23.446], [9.182, 8.034, 21.857], [0.902, 10.017, 18.307], [0.094, 6.283, 22.347], [9.223, 9.789, 23.807], [5.161, 6.298, 20.154], [2.192, 1.397, 18.487], [5.325, 8.045, 18.193], [5.062, 9.736, 20.186], [1.92, 1.556, 13.811], [9.222, 2.788, 23.81], [6.781, 2.786, 23.864], [2.681, 1.034, 23.445], [6.462, 1.036, 22.046], [10.348, 6.245, 20.299], [7.928, 4.535, 23.438], [3.866, 4.714, 19.742], [1.533, 9.782, 23.87], [0.096, 2.786, 22.341], [9.185, 1.042, 21.853], [0.824, 2.875, 18.103], [3.8, 0.815, 19.628], [0.153, 8.02, 18.515], [6.948, 6.084, 16.332], [0.576, 3.354, 16.198], [2.682, 8.033, 23.447], [7.716, 2.854, 20.123], [1.201, 6.235, 18.742], [5.344, 6.286, 22.337], [6.458, 4.536, 22.047], [7.929, 8.035, 23.439], [7.855, 9.772, 19.887], [6.587, 6.397, 18.322], [3.934, 1.036, 21.859], [2.605, 6.336, 20.18], [6.782, 6.286, 23.863], [3.975, 9.788, 23.817], [9.075, 8.064, 19.758], [3.933, 8.04, 21.86], [3.808, 7.959, 19.566], [7.931, 1.036, 23.437], [1.21, 1.035, 22.055], [0.097, 9.783, 22.34], [10.223, 4.778, 18.205], [8.906, 4.528, 19.801], [2.643, 7.326, 17.837], [5.344, 2.786, 22.338], [7.651, 4.42, 18.159], [10.344, 9.919, 20.165], [2.616, 9.602, 19.43], [1.208, 4.536, 22.06], [1.535, 6.283, 23.878], [3.978, 6.286, 23.814], [7.962, 8.012, 18.0], [6.783, 9.786, 23.865], [7.867, 6.332, 19.91], [2.251, 4.296, 18.622], [9.179, 4.542, 21.855], [3.931, 4.54, 21.857], [9.223, 6.285, 23.818], [10.339, 2.859, 20.095], [1.21, 8.03, 22.058], [6.327, 2.803, 18.406], [5.344, 9.787, 22.341], [6.528, 9.787, 18.338], [6.069, 2.883, 16.418], [6.46, 8.037, 22.048], [1.1, 9.881, 12.229], [6.785, 1.42, 11.547], [3.682, 6.255, 14.814], [10.14, 1.134, 18.145], [8.801, 4.222, 14.273], [7.646, 1.842, 13.76], [1.816, 7.767, 15.637], [3.078, 0.048, 13.037], [7.791, 9.088, 13.995], [10.146, 6.799, 15.773], [5.151, 4.896, 15.823], [7.501, 1.208, 18.289], [6.311, 1.005, 15.275], [1.498, 3.423, 14.261], [9.037, 5.055, 16.243], [7.16, 9.938, 16.474], [0.523, 9.537, 16.42], [5.045, 0.832, 18.103], [8.924, 8.654, 15.896]]}, "structure_after_r2SCAN": {"cell_angstrom": [10.5, 10.5, 29.0], "elements": "O O O O O Si Si O O O O O O O Si O O Si O O O Si Si Si Si O O Si O O O Si O Si O O O O O O O Si O O O Si O Si O O Si Si O O Si O Si O O Si Si O O O Si O Si O O Si O Si O O O O Hf Hf O Hf Hf O O O O O O O O Hf O O Hf Hf O Hf O Hf Hf O O O Hf O Hf Hf O Hf O Hf O O O O Hf O Hf Hf O Hf O Hf O Hf O O O O O O O O O O O O O O O Hf Hf Hf O O O Ca O O O O Ca Gd O O Gd O Gd Gd Gd O O O Gd", "tags": "0001000011000001111000010111010011111001001001101011111011010011100111102112122122111112222121222111112112221121221212221112111222121122212121121111111111111111111", "positions_angstrom": [[8.595, 2.858, 5.122], [7.49, 2.323, 7.433], [4.572, 2.184, 7.717], [7.872, 5.855, 10.589], [8.938, 7.068, 8.374], [7.246, 3.088, 6.024], [4.482, 1.883, 6.128], [7.182, 4.684, 6.306], [1.904, 5.412, 11.993], [3.558, 0.627, 9.763], [0.291, 10.341, 7.787], [3.583, 8.041, 5.67], [9.866, 8.601, 6.081], [5.073, 6.066, 6.235], [10.054, 2.414, 5.725], [10.074, 4.878, 11.382], [4.124, 6.711, 11.878], [4.935, 1.489, 9.218], [5.636, 7.661, 13.716], [5.875, 2.416, 5.444], [7.478, 7.368, 6.272], [3.532, 6.531, 6.275], [8.811, 2.454, 8.355], [6.259, 9.192, 13.568], [6.568, 6.095, 6.809], [8.772, 3.738, 9.32], [1.942, 8.915, 10.064], [4.916, 3.407, 13.348], [2.935, 6.519, 7.795], [3.436, 4.975, 9.853], [10.207, 0.818, 5.387], [3.209, 9.513, 6.258], [3.977, 4.097, 12.26], [4.044, 7.347, 13.406], [5.25, 10.198, 14.323], [5.539, 2.531, 10.212], [8.96, 1.149, 9.291], [2.65, 5.409, 5.461], [6.499, 6.269, 8.43], [6.043, 0.167, 9.416], [4.184, 0.282, 5.883], [2.167, 3.931, 6.002], [1.043, 5.848, 9.506], [8.343, 9.506, 7.9], [10.048, 2.59, 7.335], [7.639, 6.878, 9.387], [4.259, 3.601, 14.82], [9.527, 10.202, 8.797], [6.316, 4.298, 13.514], [0.786, 3.398, 5.298], [3.454, 5.336, 11.42], [0.694, 9.058, 11.102], [9.908, 9.458, 10.157], [4.498, 8.665, 9.991], [0.669, 5.999, 11.086], [2.064, 4.099, 7.636], [3.25, 9.533, 9.422], [5.142, 1.884, 12.983], [1.741, 9.798, 5.663], [7.867, 3.602, 13.491], [8.673, 8.107, 7.105], [3.147, 9.31, 7.86], [3.112, 8.641, 13.518], [6.036, 9.696, 11.905], [5.941, 9.29, 10.315], [3.262, 2.797, 5.597], [2.335, 5.307, 8.707], [7.135, 8.264, 10.019], [8.033, 3.455, 11.82], [8.665, 4.467, 10.749], [0.333, 7.5, 11.527], [0.245, 10.005, 6.197], [4.486, 3.547, 23.583], [5.278, 3.518, 19.742], [5.532, 5.522, 17.854], [2.044, 3.546, 23.644], [9.36, 1.846, 19.578], [3.193, 5.296, 23.218], [9.694, 8.796, 21.629], [1.368, 10.75, 18.085], [0.605, 7.045, 22.119], [9.734, 10.551, 23.58], [5.655, 7.024, 19.929], [2.658, 2.129, 18.29], [5.791, 8.756, 18.007], [5.563, 10.508, 19.95], [2.24, 1.958, 13.683], [9.734, 3.55, 23.582], [7.292, 3.548, 23.637], [3.192, 1.796, 23.217], [6.973, 1.798, 21.819], [10.84, 6.978, 20.095], [8.439, 5.298, 23.211], [4.362, 5.446, 19.527], [2.044, 10.544, 23.642], [0.607, 3.548, 22.114], [9.696, 1.804, 21.626], [1.289, 3.594, 17.966], [4.287, 1.545, 19.36], [0.676, 8.73, 18.341], [7.384, 6.798, 16.139], [0.988, 4.021, 16.061], [3.193, 8.795, 23.22], [8.245, 3.615, 19.904], [1.692, 6.925, 18.572], [5.855, 7.048, 22.109], [6.969, 5.298, 21.82], [8.44, 8.797, 23.212], [8.375, 10.482, 19.729], [7.054, 7.119, 18.118], [4.446, 1.798, 21.632], [3.107, 7.07, 19.984], [7.293, 7.048, 23.635], [4.486, 10.55, 23.589], [9.58, 8.79, 19.551], [4.444, 8.802, 21.632], [4.276, 8.679, 19.341], [8.442, 1.798, 23.209], [1.721, 1.797, 21.828], [0.608, 10.546, 22.113], [10.714, 5.498, 18.019], [9.416, 5.294, 19.606], [3.134, 7.978, 17.63], [5.855, 3.548, 22.11], [8.137, 5.192, 17.994], [10.851, 10.66, 19.948], [3.125, 10.331, 19.146], [1.719, 5.298, 21.832], [2.046, 7.045, 23.65], [4.489, 7.048, 23.586], [8.402, 8.766, 17.837], [7.294, 10.549, 23.637], [8.365, 7.079, 19.695], [2.728, 5.0, 18.473], [9.69, 5.304, 21.627], [4.442, 5.302, 21.63], [9.734, 7.047, 23.591], [10.849, 3.608, 19.91], [1.721, 8.792, 21.831], [6.864, 3.59, 18.236], [5.855, 10.549, 22.114], [7.008, 10.471, 18.214], [6.697, 3.64, 16.267], [6.971, 8.799, 21.82], [1.102, 10.096, 12.21], [6.932, 1.43, 11.606], [3.594, 6.229, 14.505], [10.592, 1.872, 17.964], [8.927, 4.566, 14.139], [7.709, 2.067, 13.895], [2.026, 8.334, 15.543], [3.185, 0.358, 12.834], [7.811, 9.22, 13.884], [10.446, 7.412, 15.62], [5.639, 5.491, 15.541], [7.881, 1.886, 18.201], [6.108, 1.524, 15.395], [2.077, 3.935, 14.213], [9.438, 5.574, 16.011], [7.471, 10.622, 16.3], [0.943, 10.218, 16.249], [5.436, 1.477, 17.764], [9.153, 9.255, 15.663]]}, "run_times": ["melt and quench of 2 cells with the learned potential PET-MAD, 64 runs (163 atoms): 2,271 to 5,568 s each on 4 vCPUs (AMD EPYC, Intel Xeon).", "r²SCAN relaxation in VASP, 127 runs (163 atoms): 936 to 10,244 s each on 16 vCPUs (AMD EPYC, Intel Xeon).", "HSE06 single point in VASP, 4 runs (163 atoms): 1,462 to 2,427 s each on 16 vCPUs (AMD EPYC, Intel Xeon)."]}